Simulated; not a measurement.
{"material": "amorphous B₀.₆Ge₀.₄O₁.₇ on GaN", "family": "amorphous insulators on GaN and silicon carbide", "design": {"channel": "GaN", "host": "B", "guest": "Ge", "share": 0.4, "nitrogen": 0}, "what": "one periodic stack of amorphous B₀.₆Ge₀.₄O₁.₇ and GaN(0001), with two interfaces", "formula": "Ga120B28Ge19H18N120O89", "method": "Quenched from the melt with the learned potential PET-MAD, and partly relaxed in r²SCAN with the channel's inner planes held. The barriers use this stack's line-up, HSE06 edges for the channel, and dielectric-dependent PBE0 edges for the vibrating glass. The channel is two mirrored halves, whose backs are capped with hydrogen and face each other across a gap.", "check_against_measurements": {"summary": "Barriers for holes were compared with 18 photoemission values from three groups, mostly of simple oxides on GaN. A change of insulator within one group's values was 0.63 eV off, against 1.03 eV for predicting no change, but among the metal oxides alone it was hardly better than predicting no change. Barriers for electrons failed the same check (1.6 eV off, no better than no change), and oxynitrides, the interface's own dipole and the other properties are unchecked.", "properties": {"barrier for holes": {"bar": "missed, with an error in a change of 0.63 eV, where 0.5 was allowed and predicting no change gives 1.03", "least_change_taken_as_resolved": "0.65 eV"}}, "failed": {"barrier for electrons": "an error in a change of 1.63 eV, against a bar of 0.50 and 1.60 for predicting no change"}}, "known_limit": "Against 12 measured cases on GaN and SiC, ten of this method's conduction edges were within about 0.8 eV, as often high as low. MgO's was about 3 eV too low, and that of an oxide of Al and Ti 1.5 eV too high. So a change in the barrier for electrons between insulators was no better than predicting none.", "caveats": ["By our own rule, a cell is partly crystallised if its cations' strongest Bragg peak is over half a perfect crystal's. Glassy ones have 0.15 to 0.4 of it, and some lie between.", "The hybrid's gaps of these glasses can miss those of real films by about 2 eV either way. Silica's is 9.9 eV against a measured 8.9 (Afanas'ev and Stesmans, 2000), and MgO's barriers on GaN are 2.3 eV for holes and 0.1 for electrons, against a measured 1.2 and 2.8 (Supardan and colleagues, 2019)."], "quench_ps": 13.8, "partly_crystallised": false, "strongest_bragg_peak_of_the_cations": 0.236, "barriers_ev": {"electrons": 1.801, "holes": 3.585}, "r2scan_gap_at_one_k_point_ev": 0.025, "largest_force_left_ev_angstrom": 0.05, "structure_from_learned_potential": {"lattice_angstrom": [[9.567, 5.524, 0.0], [-9.567, 5.524, 0.0], [0.0, 0.0, 47.778]], "sites_fractional": [["Ga", 0.9975, 0.5181, 0.5881], ["Ga", 0.1635, 0.8296, 0.5903], ["Ga", 0.0063, 0.9992, 0.5864], ["Ga", 0.1651, 0.3328, 0.5872], ["Ga", 0.3319, 0.6619, 0.5827], ["Ga", 0.3347, 0.1707, 0.5854], ["Ga", 0.5099, 0.499, 0.5884], ["Ga", 0.6757, 0.8328, 0.5917], ["Ga", 0.5028, 0.0037, 0.5838], ["Ga", 0.6737, 0.3432, 0.5894], ["Ga", 0.8406, 0.6765, 0.5899], ["Ga", 0.83, 0.1791, 0.5915], ["N", 0.1704, 0.6703, 0.5731], ["N", 0.3305, 0.9989, 0.575], ["N", 0.1679, 0.1701, 0.5723], ["N", 0.3335, 0.495, 0.5733], ["N", 0.504, 0.8339, 0.574], ["N", 0.5009, 0.3316, 0.5726], ["N", 0.6677, 0.6678, 0.5741], ["N", 0.8367, 0.0083, 0.5769], ["N", 0.6657, 0.1683, 0.5726], ["N", 0.831, 0.5061, 0.5733], ["N", 0.0044, 0.8347, 0.5728], ["N", 0.999, 0.344, 0.5768], ["Ga", 0.1661, 0.6672, 0.5327], ["Ga", 0.3316, 0.9992, 0.5334], ["Ga", 0.1667, 0.1669, 0.5324], ["Ga", 0.3337, 0.4978, 0.5329], ["Ga", 0.5022, 0.8337, 0.533], ["Ga", 0.5009, 0.3337, 0.5328], ["Ga", 0.6671, 0.667, 0.5339], ["Ga", 0.8329, 0.0011, 0.5348], ["Ga", 0.6676, 0.168, 0.5328], ["Ga", 0.8322, 0.5008, 0.5333], ["Ga", 0.0, 0.8325, 0.5331], ["Ga", 0.999, 0.3346, 0.5345], ["N", 0.0, 0.5, 0.5195], ["N", 0.1667, 0.8333, 0.5195], ["N", 0.0, 0.0, 0.5195], ["N", 0.1667, 0.3333, 0.5195], ["N", 0.3333, 0.6667, 0.5195], ["N", 0.3333, 0.1667, 0.5195], ["N", 0.5, 0.5, 0.5195], ["N", 0.6667, 0.8333, 0.5195], ["N", 0.5, 0.0, 0.5195], ["N", 0.6667, 0.3333, 0.5195], ["N", 0.8333, 0.6667, 0.5195], ["N", 0.8333, 0.1667, 0.5195], ["Ga", 0.0, 0.5, 0.4785], ["Ga", 0.1667, 0.8333, 0.4785], ["Ga", 0.0, 0.0, 0.4785], ["Ga", 0.1667, 0.3333, 0.4785], ["Ga", 0.3333, 0.6667, 0.4785], ["Ga", 0.3333, 0.1667, 0.4785], ["Ga", 0.5, 0.5, 0.4785], ["Ga", 0.6667, 0.8333, 0.4785], ["Ga", 0.5, 0.0, 0.4785], ["Ga", 0.6667, 0.3333, 0.4785], ["Ga", 0.8333, 0.6667, 0.4785], ["Ga", 0.8333, 0.1667, 0.4785], ["N", 0.1667, 0.6667, 0.4651], ["N", 0.3333, 1.0, 0.4651], ["N", 0.1667, 0.1667, 0.4651], ["N", 0.3333, 0.5, 0.4651], ["N", 0.5, 0.8333, 0.4651], ["N", 0.5, 0.3333, 0.4651], ["N", 0.6667, 0.6667, 0.4651], ["N", 0.8333, 1.0, 0.4651], ["N", 0.6667, 0.1667, 0.4651], ["N", 0.8333, 0.5, 0.4651], ["N", 0.0, 0.8333, 0.4651], ["N", 1.0, 0.3333, 0.4651], ["Ga", 0.1667, 0.6667, 0.4242], ["Ga", 0.3333, 1.0, 0.4242], ["Ga", 0.1667, 0.1667, 0.4242], ["Ga", 0.3333, 0.5, 0.4242], ["Ga", 0.5, 0.8333, 0.4242], ["Ga", 0.5, 0.3333, 0.4242], ["Ga", 0.6667, 0.6667, 0.4242], ["Ga", 0.8333, 1.0, 0.4242], ["Ga", 0.6667, 0.1667, 0.4242], ["Ga", 0.8333, 0.5, 0.4242], ["Ga", 0.0, 0.8333, 0.4242], ["Ga", 1.0, 0.3333, 0.4242], ["N", 0.0, 0.5, 0.4108], ["N", 0.1667, 0.8333, 0.4108], ["N", 0.0, 0.0, 0.4108], ["N", 0.1667, 0.3333, 0.4108], ["N", 0.3333, 0.6667, 0.4108], ["N", 0.3333, 0.1667, 0.4108], ["N", 0.5, 0.5, 0.4108], ["N", 0.6667, 0.8333, 0.4108], ["N", 0.5, 0.0, 0.4108], ["N", 0.6667, 0.3333, 0.4108], ["N", 0.8333, 0.6667, 0.4108], ["N", 0.8333, 0.1667, 0.4108], ["Ga", 0.0, 0.5, 0.3698], ["Ga", 0.1667, 0.8333, 0.3698], ["Ga", 0.0, 0.0, 0.3698], ["Ga", 0.1667, 0.3333, 0.3698], ["Ga", 0.3333, 0.6667, 0.3698], ["Ga", 0.3333, 0.1667, 0.3698], ["Ga", 0.5, 0.5, 0.3698], ["Ga", 0.6667, 0.8333, 0.3698], ["Ga", 0.5, 0.0, 0.3698], ["Ga", 0.6667, 0.3333, 0.3698], ["Ga", 0.8333, 0.6667, 0.3698], ["Ga", 0.8333, 0.1667, 0.3698], ["N", 0.1667, 0.6667, 0.3564], ["N", 0.3333, 1.0, 0.3564], ["N", 0.1667, 0.1667, 0.3564], ["N", 0.3333, 0.5, 0.3564], ["N", 0.5, 0.8333, 0.3564], ["N", 0.5, 0.3333, 0.3564], ["N", 0.6667, 0.6667, 0.3564], ["N", 0.8333, 1.0, 0.3564], ["N", 0.6667, 0.1667, 0.3564], ["N", 0.8333, 0.5, 0.3564], ["N", 0.0, 0.8333, 0.3564], ["N", 1.0, 0.3333, 0.3564], ["H", 0.3333, 1.0, 0.3351], ["H", 0.1667, 0.1667, 0.3351], ["H", 0.3333, 0.5, 0.3351], ["H", 0.5, 0.8333, 0.3351], ["H", 0.6667, 0.6667, 0.3351], ["H", 0.6667, 0.1667, 0.3351], ["H", 0.8333, 0.5, 0.3351], ["H", 0.0, 0.8333, 0.3351], ["H", 1.0, 0.3333, 0.3351], ["Ga", 0.9994, 0.5001, 0.9998], ["Ga", 0.1686, 0.8338, 0.0015], ["Ga", 0.0015, 0.0037, 0.0014], ["Ga", 0.16, 0.3318, 0.9987], ["Ga", 0.3346, 0.6679, 0.9989], ["Ga", 0.3391, 0.1732, 0.0035], ["Ga", 0.5082, 0.5019, 0.998], ["Ga", 0.6664, 0.8445, 0.9961], ["Ga", 0.5018, 0.0072, 0.0012], ["Ga", 0.6783, 0.335, 0.0001], ["Ga", 0.8305, 0.671, 0.0005], ["Ga", 0.8259, 0.1711, 0.9976], ["N", 0.1693, 0.6701, 0.0143], ["N", 0.3313, 0.0004, 0.0141], ["N", 0.167, 0.1701, 0.014], ["N", 0.3349, 0.4976, 0.0109], ["N", 0.4986, 0.8356, 0.0127], ["N", 0.5091, 0.336, 0.0141], ["N", 0.6657, 0.6728, 0.0132], ["N", 0.837, 0.0016, 0.0132], ["N", 0.6649, 0.1677, 0.016], ["N", 0.8366, 0.5083, 0.0135], ["N", 0.0035, 0.8367, 0.0134], ["N", 0.9971, 0.334, 0.014], ["Ga", 0.1672, 0.6668, 0.0544], ["Ga", 0.3336, 0.9996, 0.0547], ["Ga", 0.1658, 0.1673, 0.0545], ["Ga", 0.3338, 0.4993, 0.0528], ["Ga", 0.5006, 0.8334, 0.0533], ["Ga", 0.5028, 0.3348, 0.0543], ["Ga", 0.6662, 0.668, 0.0534], ["Ga", 0.8326, 0.9998, 0.0535], ["Ga", 0.6672, 0.1672, 0.055], ["Ga", 0.8338, 0.5009, 0.054], ["Ga", 0.0002, 0.8335, 0.0543], ["Ga", 0.9987, 0.3326, 0.0539], ["N", 0.0, 0.5, 0.0678], ["N", 0.1667, 0.8333, 0.0678], ["N", 0.0, 0.0, 0.0678], ["N", 0.1667, 0.3333, 0.0678], ["N", 0.3333, 0.6667, 0.0678], ["N", 0.3333, 0.1667, 0.0678], ["N", 0.5, 0.5, 0.0678], ["N", 0.6667, 0.8333, 0.0678], ["N", 0.5, 0.0, 0.0678], ["N", 0.6667, 0.3333, 0.0678], ["N", 0.8333, 0.6667, 0.0678], ["N", 0.8333, 0.1667, 0.0678], ["Ga", 0.0, 0.5, 0.1087], ["Ga", 0.1667, 0.8333, 0.1087], ["Ga", 0.0, 0.0, 0.1087], ["Ga", 0.1667, 0.3333, 0.1087], ["Ga", 0.3333, 0.6667, 0.1087], ["Ga", 0.3333, 0.1667, 0.1087], ["Ga", 0.5, 0.5, 0.1087], ["Ga", 0.6667, 0.8333, 0.1087], ["Ga", 0.5, 0.0, 0.1087], ["Ga", 0.6667, 0.3333, 0.1087], ["Ga", 0.8333, 0.6667, 0.1087], ["Ga", 0.8333, 0.1667, 0.1087], ["N", 0.1667, 0.6667, 0.1221], ["N", 0.3333, 1.0, 0.1221], ["N", 0.1667, 0.1667, 0.1221], ["N", 0.3333, 0.5, 0.1221], ["N", 0.5, 0.8333, 0.1221], ["N", 0.5, 0.3333, 0.1221], ["N", 0.6667, 0.6667, 0.1221], ["N", 0.8333, 1.0, 0.1221], ["N", 0.6667, 0.1667, 0.1221], ["N", 0.8333, 0.5, 0.1221], ["N", 0.0, 0.8333, 0.1221], ["N", 1.0, 0.3333, 0.1221], ["Ga", 0.1667, 0.6667, 0.1631], ["Ga", 0.3333, 1.0, 0.1631], ["Ga", 0.1667, 0.1667, 0.1631], ["Ga", 0.3333, 0.5, 0.1631], ["Ga", 0.5, 0.8333, 0.1631], ["Ga", 0.5, 0.3333, 0.1631], ["Ga", 0.6667, 0.6667, 0.1631], ["Ga", 0.8333, 1.0, 0.1631], ["Ga", 0.6667, 0.1667, 0.1631], ["Ga", 0.8333, 0.5, 0.1631], ["Ga", 0.0, 0.8333, 0.1631], ["Ga", 1.0, 0.3333, 0.1631], ["N", 0.0, 0.5, 0.1765], ["N", 0.1667, 0.8333, 0.1765], ["N", 0.0, 0.0, 0.1765], ["N", 0.1667, 0.3333, 0.1765], ["N", 0.3333, 0.6667, 0.1765], ["N", 0.3333, 0.1667, 0.1765], ["N", 0.5, 0.5, 0.1765], ["N", 0.6667, 0.8333, 0.1765], ["N", 0.5, 0.0, 0.1765], ["N", 0.6667, 0.3333, 0.1765], ["N", 0.8333, 0.6667, 0.1765], ["N", 0.8333, 0.1667, 0.1765], ["Ga", 0.0, 0.5, 0.2174], ["Ga", 0.1667, 0.8333, 0.2174], ["Ga", 0.0, 0.0, 0.2174], ["Ga", 0.1667, 0.3333, 0.2174], ["Ga", 0.3333, 0.6667, 0.2174], ["Ga", 0.3333, 0.1667, 0.2174], ["Ga", 0.5, 0.5, 0.2174], ["Ga", 0.6667, 0.8333, 0.2174], ["Ga", 0.5, 0.0, 0.2174], ["Ga", 0.6667, 0.3333, 0.2174], ["Ga", 0.8333, 0.6667, 0.2174], ["Ga", 0.8333, 0.1667, 0.2174], ["N", 0.1667, 0.6667, 0.2308], ["N", 0.3333, 1.0, 0.2308], ["N", 0.1667, 0.1667, 0.2308], ["N", 0.3333, 0.5, 0.2308], ["N", 0.5, 0.8333, 0.2308], ["N", 0.5, 0.3333, 0.2308], ["N", 0.6667, 0.6667, 0.2308], ["N", 0.8333, 1.0, 0.2308], ["N", 0.6667, 0.1667, 0.2308], ["N", 0.8333, 0.5, 0.2308], ["N", 0.0, 0.8333, 0.2308], ["N", 1.0, 0.3333, 0.2308], ["H", 0.3333, 1.0, 0.2522], ["H", 0.1667, 0.1667, 0.2522], ["H", 0.3333, 0.5, 0.2522], ["H", 0.5, 0.8333, 0.2522], ["H", 0.6667, 0.6667, 0.2522], ["H", 0.6667, 0.1667, 0.2522], ["H", 0.8333, 0.5, 0.2522], ["H", 0.0, 0.8333, 0.2522], ["H", 1.0, 0.3333, 0.2522], ["O", 0.5121, 0.716, 0.9026], ["O", 0.7568, 0.385, 0.93], ["O", 0.5015, 0.0425, 0.7174], ["Ge", 0.1961, 0.046, 0.9484], ["O", 0.2193, 0.1808, 0.6732], ["O", 0.2545, 0.0917, 0.7351], ["O", 0.1317, 0.0708, 0.7845], ["B", 0.905, 0.134, 0.652], ["O", 0.8426, 0.9598, 0.7155], ["Ge", 0.5538, 0.9497, 0.8349], ["O", 0.5196, 0.8825, 0.8692], ["Ge", 0.6275, 0.8265, 0.928], ["B", 0.5083, 0.4428, 0.9383], ["O", 0.5074, 0.0765, 0.8309], ["O", 0.2438, 0.8312, 0.629], ["O", 0.0454, 0.5332, 0.6552], ["B", 0.7354, 0.6907, 0.8316], ["O", 0.9221, 0.4045, 0.7928], ["O", 0.1506, 0.359, 0.9166], ["Ge", 0.9719, 0.6841, 0.8237], ["O", 0.9782, 0.7841, 0.6629], ["B", 0.4621, 0.6539, 0.6274], ["B", 0.0131, 0.42, 0.7388], ["O", 0.0379, 0.4535, 0.7114], ["O", 0.075, 0.3034, 0.787], ["O", 0.6383, 0.7065, 0.8178], ["B", 0.796, 0.8329, 0.7034], ["O", 0.6367, 0.4469, 0.6188], ["B", 0.2851, 0.3846, 0.9129], ["Ge", 0.2071, 0.2693, 0.8602], ["O", 0.6668, 0.0849, 0.6771], ["O", 0.0256, 0.8098, 0.919], ["O", 0.4219, 0.6386, 0.8583], ["O", 0.3259, 0.1807, 0.9657], ["O", 0.7697, 0.2934, 0.6186], ["O", 0.6104, 0.9755, 0.9264], ["B", 0.8291, 0.0707, 0.8113], ["Ge", 0.8768, 0.8543, 0.6508], ["B", 0.6965, 0.426, 0.9103], ["Ge", 0.8049, 0.3174, 0.8261], ["B", 0.121, 0.7879, 0.9331], ["O", 0.6066, 0.7558, 0.9615], ["O", 0.8216, 0.1637, 0.7933], ["O", 0.1823, 0.8779, 0.9577], ["O", 0.7992, 0.0988, 0.6325], ["B", 0.2981, 0.7686, 0.6907], ["O", 0.1873, 0.9427, 0.8258], ["B", 0.1672, 0.8874, 0.8518], ["B", 0.9465, 0.0265, 0.7353], ["O", 0.8458, 0.5173, 0.8388], ["B", 0.619, 0.027, 0.9529], ["O", 0.5197, 0.0118, 0.6248], ["O", 0.7326, 0.0091, 0.8321], ["O", 0.0351, 0.8924, 0.7292], ["O", 0.5164, 0.0462, 0.9636], ["O", 0.9601, 0.0453, 0.6546], ["B", 0.7627, 0.5255, 0.8603], ["Ge", 0.1449, 0.6998, 0.734], ["B", 0.0424, 0.5454, 0.7888], ["O", 0.219, 0.9612, 0.8761], ["O", 0.0507, 0.5553, 0.9637], ["O", 0.0833, 0.7458, 0.8531], ["O", 0.8046, 0.3191, 0.9727], ["Ge", 0.4641, 0.6602, 0.8225], ["O", 0.0693, 0.1449, 0.7278], ["Ge", 0.1711, 0.1568, 0.6382], ["O", 0.1246, 0.3532, 0.8456], ["B", 0.173, 0.9518, 0.7379], ["O", 0.5818, 0.4375, 0.9156], ["O", 0.2443, 0.4578, 0.6772], ["O", 0.9384, 0.0457, 0.8112], ["Ge", 0.0813, 0.7119, 0.6502], ["O", 0.3239, 0.3646, 0.8868], ["B", 0.0572, 0.3214, 0.9385], ["O", 0.1051, 0.0976, 0.8733], ["O", 0.9495, 0.2478, 0.669], ["Ge", 0.0707, 0.4214, 0.6769], ["Ge", 0.8991, 0.8234, 0.9397], ["B", 0.9965, 0.0424, 0.7861], ["O", 0.2195, 0.868, 0.7488], ["O", 0.9956, 0.6584, 0.6152], ["O", 0.166, 0.7005, 0.9267], ["O", 0.2908, 0.7113, 0.7166], ["O", 0.8122, 0.7991, 0.6173], ["O", 0.2995, 0.2453, 0.833], ["B", 0.5279, 0.176, 0.8102], ["Ge", 0.2575, 0.1075, 0.8098], ["O", 0.0173, 0.9889, 0.9597], ["Ge", 0.517, 0.3453, 0.6443], ["O", 0.4831, 0.422, 0.6731], ["O", 0.5627, 0.4658, 0.9644], ["O", 0.6505, 0.2947, 0.8076], ["O", 0.9297, 0.2968, 0.7502], ["B", 0.8376, 0.3453, 0.9443], ["O", 0.7038, 0.6064, 0.8553], ["O", 0.728, 0.0383, 0.9695], ["O", 0.7479, 0.8098, 0.6763], ["O", 0.4141, 0.811, 0.6741], ["O", 0.0836, 0.282, 0.9636], ["O", 0.1838, 0.7765, 0.6827], ["O", 0.2234, 0.0962, 0.9142], ["O", 0.5708, 0.2353, 0.659], ["O", 0.0875, 0.5443, 0.7568], ["O", 0.3045, 0.3185, 0.7223], ["B", 0.1788, 0.048, 0.8876], ["O", 0.8692, 0.7627, 0.8215], ["O", 0.9123, 0.9982, 0.7631], ["O", 0.4157, 0.1551, 0.7944], ["O", 0.8079, 0.7271, 0.7165], ["O", 0.9722, 0.6528, 0.7249], ["O", 0.356, 0.2274, 0.6246], ["O", 0.7513, 0.4528, 0.8836], ["O", 0.3025, 0.6652, 0.9613], ["B", 0.5806, 0.0668, 0.6977], ["O", 0.4704, 0.5409, 0.6244], ["Ge", 0.1766, 0.4272, 0.8116], ["B", 0.4851, 0.7487, 0.8766], ["B", 0.2062, 0.1812, 0.7288], ["Ge", 0.6688, 0.163, 0.6438], ["O", 0.1508, 0.57, 0.808], ["O", 0.0089, 0.6541, 0.7904], ["B", 0.1769, 0.6348, 0.9513], ["Ge", 0.3148, 0.3521, 0.6867], ["O", 0.131, 0.2795, 0.6245], ["O", 0.1037, 0.0001, 0.6196], ["Ge", 0.41, 0.8371, 0.6382], ["O", 0.3773, 0.4282, 0.9347], ["O", 0.4604, 0.8099, 0.8116], ["O", 0.5651, 0.7942, 0.6292], ["O", 0.7966, 0.8564, 0.9178], ["B", 0.9378, 0.7545, 0.7235], ["O", 0.9327, 0.3173, 0.9321], ["B", 0.9382, 0.2864, 0.7802], ["O", 0.3574, 0.5024, 0.8062], ["O", 0.8447, 0.6882, 0.9625], ["O", 0.3326, 0.6541, 0.6242]]}, "structure_after_r2scan": {"lattice_angstrom": [[9.567, 5.524, 0.0], [-9.567, 5.524, 0.0], [0.0, 0.0, 47.778]], "sites_fractional": [["Ga", 0.9986, 0.5166, 0.5882], ["Ga", 0.1643, 0.8289, 0.5903], ["Ga", 0.0076, 0.9975, 0.5863], ["Ga", 0.1657, 0.3309, 0.5872], ["Ga", 0.332, 0.6601, 0.5827], ["Ga", 0.3354, 0.1692, 0.5854], ["Ga", 0.5098, 0.4972, 0.5877], ["Ga", 0.677, 0.8313, 0.5915], ["Ga", 0.503, 0.0017, 0.5838], ["Ga", 0.6756, 0.3416, 0.5895], ["Ga", 0.8412, 0.674, 0.5901], ["Ga", 0.8308, 0.1779, 0.5912], ["N", 0.1709, 0.6692, 0.5731], ["N", 0.3314, 0.9977, 0.575], ["N", 0.1688, 0.1687, 0.5721], ["N", 0.3333, 0.4934, 0.5731], ["N", 0.5041, 0.8321, 0.5741], ["N", 0.5018, 0.3302, 0.5725], ["N", 0.6683, 0.6665, 0.5739], ["N", 0.8373, 0.0068, 0.5768], ["N", 0.6654, 0.1662, 0.5724], ["N", 0.8319, 0.504, 0.5732], ["N", 0.0044, 0.8322, 0.5728], ["N", 0.9998, 0.3424, 0.5767], ["Ga", 0.1661, 0.6672, 0.5326], ["Ga", 0.3317, 0.999, 0.5334], ["Ga", 0.1668, 0.1669, 0.5323], ["Ga", 0.3333, 0.4976, 0.5327], ["Ga", 0.502, 0.8335, 0.533], ["Ga", 0.5009, 0.3334, 0.5326], ["Ga", 0.6673, 0.6669, 0.5336], ["Ga", 0.8331, 0.0008, 0.5347], ["Ga", 0.6673, 0.1677, 0.5326], ["Ga", 0.8323, 0.5007, 0.5332], ["Ga", 0.0, 0.8322, 0.533], ["Ga", 0.9993, 0.3345, 0.5344], ["N", 0.0, 0.5, 0.5195], ["N", 0.1667, 0.8333, 0.5195], ["N", 0.0, 0.0, 0.5195], ["N", 0.1667, 0.3333, 0.5195], ["N", 0.3333, 0.6667, 0.5195], ["N", 0.3333, 0.1667, 0.5195], ["N", 0.5, 0.5, 0.5195], ["N", 0.6667, 0.8333, 0.5195], ["N", 0.5, 0.0, 0.5195], ["N", 0.6667, 0.3333, 0.5195], ["N", 0.8333, 0.6667, 0.5195], ["N", 0.8333, 0.1667, 0.5195], ["Ga", 0.0, 0.5, 0.4785], ["Ga", 0.1667, 0.8333, 0.4785], ["Ga", 0.0, 0.0, 0.4785], ["Ga", 0.1667, 0.3333, 0.4785], ["Ga", 0.3333, 0.6667, 0.4785], ["Ga", 0.3333, 0.1667, 0.4785], ["Ga", 0.5, 0.5, 0.4785], ["Ga", 0.6667, 0.8333, 0.4785], ["Ga", 0.5, 0.0, 0.4785], ["Ga", 0.6667, 0.3333, 0.4785], ["Ga", 0.8333, 0.6667, 0.4785], ["Ga", 0.8333, 0.1667, 0.4785], ["N", 0.1667, 0.6667, 0.4651], ["N", 0.3333, 1.0, 0.4651], ["N", 0.1667, 0.1667, 0.4651], ["N", 0.3333, 0.5, 0.4651], ["N", 0.5, 0.8333, 0.4651], ["N", 0.5, 0.3333, 0.4651], ["N", 0.6667, 0.6667, 0.4651], ["N", 0.8333, 1.0, 0.4651], ["N", 0.6667, 0.1667, 0.4651], ["N", 0.8333, 0.5, 0.4651], ["N", 0.0, 0.8333, 0.4651], ["N", 1.0, 0.3333, 0.4651], ["Ga", 0.1667, 0.6667, 0.4242], ["Ga", 0.3333, 1.0, 0.4242], ["Ga", 0.1667, 0.1667, 0.4242], ["Ga", 0.3333, 0.5, 0.4242], ["Ga", 0.5, 0.8333, 0.4242], ["Ga", 0.5, 0.3333, 0.4242], ["Ga", 0.6667, 0.6667, 0.4242], ["Ga", 0.8333, 1.0, 0.4242], ["Ga", 0.6667, 0.1667, 0.4242], ["Ga", 0.8333, 0.5, 0.4242], ["Ga", 0.0, 0.8333, 0.4242], ["Ga", 1.0, 0.3333, 0.4242], ["N", 0.0, 0.5, 0.4108], ["N", 0.1667, 0.8333, 0.4108], ["N", 0.0, 0.0, 0.4108], ["N", 0.1667, 0.3333, 0.4108], ["N", 0.3333, 0.6667, 0.4108], ["N", 0.3333, 0.1667, 0.4108], ["N", 0.5, 0.5, 0.4108], ["N", 0.6667, 0.8333, 0.4108], ["N", 0.5, 0.0, 0.4108], ["N", 0.6667, 0.3333, 0.4108], ["N", 0.8333, 0.6667, 0.4108], ["N", 0.8333, 0.1667, 0.4108], ["Ga", 0.0, 0.5, 0.3698], ["Ga", 0.1667, 0.8333, 0.3698], ["Ga", 0.0, 0.0, 0.3698], ["Ga", 0.1667, 0.3333, 0.3698], ["Ga", 0.3333, 0.6667, 0.3698], ["Ga", 0.3333, 0.1667, 0.3698], ["Ga", 0.5, 0.5, 0.3698], ["Ga", 0.6667, 0.8333, 0.3698], ["Ga", 0.5, 0.0, 0.3698], ["Ga", 0.6667, 0.3333, 0.3698], ["Ga", 0.8333, 0.6667, 0.3698], ["Ga", 0.8333, 0.1667, 0.3698], ["N", 0.1667, 0.6667, 0.3564], ["N", 0.3333, 1.0, 0.3564], ["N", 0.1667, 0.1667, 0.3564], ["N", 0.3333, 0.5, 0.3564], ["N", 0.5, 0.8333, 0.3564], ["N", 0.5, 0.3333, 0.3564], ["N", 0.6667, 0.6667, 0.3564], ["N", 0.8333, 1.0, 0.3564], ["N", 0.6667, 0.1667, 0.3564], ["N", 0.8333, 0.5, 0.3564], ["N", 0.0, 0.8333, 0.3564], ["N", 1.0, 0.3333, 0.3564], ["H", 0.3333, 1.0, 0.3351], ["H", 0.1667, 0.1667, 0.3351], ["H", 0.3333, 0.5, 0.3351], ["H", 0.5, 0.8333, 0.3351], ["H", 0.6667, 0.6667, 0.3351], ["H", 0.6667, 0.1667, 0.3351], ["H", 0.8333, 0.5, 0.3351], ["H", 0.0, 0.8333, 0.3351], ["H", 1.0, 0.3333, 0.3351], ["Ga", 0.9996, 0.4987, 0.9994], ["Ga", 0.1677, 0.8329, 0.0018], ["Ga", 0.9992, 0.0014, 0.0017], ["Ga", 0.1561, 0.3291, 0.9982], ["Ga", 0.334, 0.6666, 0.9985], ["Ga", 0.338, 0.1725, 0.003], ["Ga", 0.5069, 0.5006, 0.9973], ["Ga", 0.6643, 0.8385, 0.9975], ["Ga", 0.4998, 0.005, 0.0012], ["Ga", 0.6783, 0.3338, 0.0001], ["Ga", 0.8305, 0.6686, 0.0011], ["Ga", 0.8245, 0.1686, 0.9971], ["N", 0.1687, 0.6689, 0.014], ["N", 0.3305, 1.0, 0.014], ["N", 0.1654, 0.1687, 0.0136], ["N", 0.3326, 0.4951, 0.0104], ["N", 0.4974, 0.8338, 0.0128], ["N", 0.5086, 0.3349, 0.0136], ["N", 0.6644, 0.6683, 0.0135], ["N", 0.8341, 0.9992, 0.0131], ["N", 0.6636, 0.1654, 0.0158], ["N", 0.8369, 0.506, 0.0137], ["N", 0.0021, 0.8352, 0.0136], ["N", 0.9946, 0.3315, 0.0139], ["Ga", 0.167, 0.6666, 0.0543], ["Ga", 0.3335, 0.9996, 0.0548], ["Ga", 0.1657, 0.1674, 0.0544], ["Ga", 0.3333, 0.4989, 0.0527], ["Ga", 0.4999, 0.8331, 0.0536], ["Ga", 0.5026, 0.3346, 0.0542], ["Ga", 0.6657, 0.667, 0.0538], ["Ga", 0.8324, 0.9998, 0.0537], ["Ga", 0.667, 0.1667, 0.0551], ["Ga", 0.834, 0.5005, 0.0542], ["Ga", 0.0001, 0.8333, 0.0546], ["Ga", 0.9985, 0.3324, 0.0539], ["N", 0.0, 0.5, 0.0678], ["N", 0.1667, 0.8333, 0.0678], ["N", 0.0, 0.0, 0.0678], ["N", 0.1667, 0.3333, 0.0678], ["N", 0.3333, 0.6667, 0.0678], ["N", 0.3333, 0.1667, 0.0678], ["N", 0.5, 0.5, 0.0678], ["N", 0.6667, 0.8333, 0.0678], ["N", 0.5, 0.0, 0.0678], ["N", 0.6667, 0.3333, 0.0678], ["N", 0.8333, 0.6667, 0.0678], ["N", 0.8333, 0.1667, 0.0678], ["Ga", 0.0, 0.5, 0.1087], ["Ga", 0.1667, 0.8333, 0.1087], ["Ga", 0.0, 0.0, 0.1087], ["Ga", 0.1667, 0.3333, 0.1087], ["Ga", 0.3333, 0.6667, 0.1087], ["Ga", 0.3333, 0.1667, 0.1087], ["Ga", 0.5, 0.5, 0.1087], ["Ga", 0.6667, 0.8333, 0.1087], ["Ga", 0.5, 0.0, 0.1087], ["Ga", 0.6667, 0.3333, 0.1087], ["Ga", 0.8333, 0.6667, 0.1087], ["Ga", 0.8333, 0.1667, 0.1087], ["N", 0.1667, 0.6667, 0.1221], ["N", 0.3333, 1.0, 0.1221], ["N", 0.1667, 0.1667, 0.1221], ["N", 0.3333, 0.5, 0.1221], ["N", 0.5, 0.8333, 0.1221], ["N", 0.5, 0.3333, 0.1221], ["N", 0.6667, 0.6667, 0.1221], ["N", 0.8333, 1.0, 0.1221], ["N", 0.6667, 0.1667, 0.1221], ["N", 0.8333, 0.5, 0.1221], ["N", 0.0, 0.8333, 0.1221], ["N", 1.0, 0.3333, 0.1221], ["Ga", 0.1667, 0.6667, 0.1631], ["Ga", 0.3333, 1.0, 0.1631], ["Ga", 0.1667, 0.1667, 0.1631], ["Ga", 0.3333, 0.5, 0.1631], ["Ga", 0.5, 0.8333, 0.1631], ["Ga", 0.5, 0.3333, 0.1631], ["Ga", 0.6667, 0.6667, 0.1631], ["Ga", 0.8333, 1.0, 0.1631], ["Ga", 0.6667, 0.1667, 0.1631], ["Ga", 0.8333, 0.5, 0.1631], ["Ga", 0.0, 0.8333, 0.1631], ["Ga", 1.0, 0.3333, 0.1631], ["N", 0.0, 0.5, 0.1765], ["N", 0.1667, 0.8333, 0.1765], ["N", 0.0, 0.0, 0.1765], ["N", 0.1667, 0.3333, 0.1765], ["N", 0.3333, 0.6667, 0.1765], ["N", 0.3333, 0.1667, 0.1765], ["N", 0.5, 0.5, 0.1765], ["N", 0.6667, 0.8333, 0.1765], ["N", 0.5, 0.0, 0.1765], ["N", 0.6667, 0.3333, 0.1765], ["N", 0.8333, 0.6667, 0.1765], ["N", 0.8333, 0.1667, 0.1765], ["Ga", 0.0, 0.5, 0.2174], ["Ga", 0.1667, 0.8333, 0.2174], ["Ga", 0.0, 0.0, 0.2174], ["Ga", 0.1667, 0.3333, 0.2174], ["Ga", 0.3333, 0.6667, 0.2174], ["Ga", 0.3333, 0.1667, 0.2174], ["Ga", 0.5, 0.5, 0.2174], ["Ga", 0.6667, 0.8333, 0.2174], ["Ga", 0.5, 0.0, 0.2174], ["Ga", 0.6667, 0.3333, 0.2174], ["Ga", 0.8333, 0.6667, 0.2174], ["Ga", 0.8333, 0.1667, 0.2174], ["N", 0.1667, 0.6667, 0.2308], ["N", 0.3333, 1.0, 0.2308], ["N", 0.1667, 0.1667, 0.2308], ["N", 0.3333, 0.5, 0.2308], ["N", 0.5, 0.8333, 0.2308], ["N", 0.5, 0.3333, 0.2308], ["N", 0.6667, 0.6667, 0.2308], ["N", 0.8333, 1.0, 0.2308], ["N", 0.6667, 0.1667, 0.2308], ["N", 0.8333, 0.5, 0.2308], ["N", 0.0, 0.8333, 0.2308], ["N", 1.0, 0.3333, 0.2308], ["H", 0.3333, 1.0, 0.2522], ["H", 0.1667, 0.1667, 0.2522], ["H", 0.3333, 0.5, 0.2522], ["H", 0.5, 0.8333, 0.2522], ["H", 0.6667, 0.6667, 0.2522], ["H", 0.6667, 0.1667, 0.2522], ["H", 0.8333, 0.5, 0.2522], ["H", 0.0, 0.8333, 0.2522], ["H", 1.0, 0.3333, 0.2522], ["O", 0.5075, 0.6935, 0.9046], ["O", 0.7287, 0.3534, 0.9292], ["O", 0.5029, 0.03, 0.7177], ["Ge", 0.1888, 0.0376, 0.9489], ["O", 0.2239, 0.178, 0.6734], ["O", 0.2648, 0.0875, 0.7371], ["O", 0.1255, 0.0502, 0.7852], ["B", 0.9076, 0.1301, 0.6518], ["O", 0.8601, 0.9673, 0.7138], ["Ge", 0.552, 0.9305, 0.8375], ["O", 0.5233, 0.8624, 0.8713], ["Ge", 0.6211, 0.8139, 0.9293], ["B", 0.4941, 0.4296, 0.9376], ["O", 0.498, 0.0522, 0.8339], ["O", 0.2459, 0.8273, 0.6292], ["O", 0.052, 0.5294, 0.6549], ["B", 0.7311, 0.6681, 0.8315], ["O", 0.9225, 0.395, 0.7923], ["O", 0.1348, 0.3438, 0.9161], ["Ge", 0.9716, 0.6668, 0.8253], ["O", 0.9828, 0.7835, 0.6627], ["B", 0.4635, 0.65, 0.6273], ["B", 0.0106, 0.4111, 0.7386], ["O", 0.0335, 0.4453, 0.7113], ["O", 0.0763, 0.2927, 0.7863], ["O", 0.638, 0.6904, 0.8177], ["B", 0.8057, 0.8365, 0.703], ["O", 0.6415, 0.4445, 0.6187], ["B", 0.2688, 0.3683, 0.9128], ["Ge", 0.189, 0.2493, 0.8609], ["O", 0.6681, 0.0776, 0.6772], ["O", 0.0171, 0.7985, 0.9194], ["O", 0.4237, 0.6188, 0.8594], ["O", 0.3228, 0.1734, 0.965], ["O", 0.7705, 0.2875, 0.6184], ["O", 0.598, 0.9582, 0.9266], ["B", 0.8276, 0.0598, 0.8125], ["Ge", 0.881, 0.8524, 0.6506], ["B", 0.6717, 0.396, 0.9095], ["Ge", 0.8045, 0.3078, 0.8225], ["B", 0.1156, 0.7801, 0.9333], ["O", 0.6073, 0.7502, 0.963], ["O", 0.8244, 0.1592, 0.7951], ["O", 0.177, 0.8707, 0.9577], ["O", 0.8007, 0.0934, 0.6327], ["B", 0.2983, 0.7613, 0.6907], ["O", 0.1723, 0.9186, 0.8278], ["B", 0.1548, 0.8671, 0.8543], ["B", 0.9589, 0.0302, 0.7346], ["O", 0.8408, 0.4901, 0.8386], ["B", 0.6139, 0.0189, 0.9527], ["O", 0.5214, 0.0079, 0.6248], ["O", 0.7331, 0.0067, 0.8336], ["O", 0.0442, 0.8921, 0.7292], ["O", 0.5108, 0.0373, 0.9634], ["O", 0.9654, 0.0437, 0.654], ["B", 0.748, 0.4926, 0.8597], ["Ge", 0.1451, 0.6931, 0.734], ["B", 0.0465, 0.5388, 0.7885], ["O", 0.2044, 0.9445, 0.878], ["O", 0.0553, 0.545, 0.9631], ["O", 0.0742, 0.7239, 0.8556], ["O", 0.801, 0.3187, 0.9723], ["Ge", 0.4648, 0.6437, 0.8237], ["O", 0.0849, 0.1472, 0.7285], ["Ge", 0.1753, 0.1549, 0.6383], ["O", 0.1096, 0.334, 0.8446], ["B", 0.1798, 0.9472, 0.7391], ["O", 0.5632, 0.4177, 0.9143], ["O", 0.2461, 0.4512, 0.6785], ["O", 0.9301, 0.0267, 0.8108], ["Ge", 0.0833, 0.7076, 0.6502], ["O", 0.3076, 0.3476, 0.8866], ["B", 0.0422, 0.31, 0.9383], ["O", 0.0866, 0.0757, 0.8725], ["O", 0.9506, 0.2442, 0.6687], ["Ge", 0.0734, 0.4163, 0.6769], ["Ge", 0.8928, 0.8139, 0.9407], ["B", 0.9929, 0.029, 0.7858], ["O", 0.2218, 0.8589, 0.7498], ["O", 0.9957, 0.6541, 0.6155], ["O", 0.164, 0.6959, 0.9263], ["O", 0.2896, 0.7019, 0.7166], ["O", 0.8154, 0.7981, 0.6172], ["O", 0.2823, 0.2269, 0.8333], ["B", 0.5145, 0.1474, 0.8133], ["Ge", 0.2434, 0.084, 0.8121], ["O", 0.0102, 0.9804, 0.9601], ["Ge", 0.5217, 0.3424, 0.6443], ["O", 0.4877, 0.421, 0.6726], ["O", 0.5543, 0.4625, 0.9629], ["O", 0.6392, 0.2673, 0.8091], ["O", 0.9284, 0.2858, 0.7501], ["B", 0.8218, 0.33, 0.9438], ["O", 0.6938, 0.5762, 0.854], ["O", 0.7296, 0.0414, 0.9679], ["O", 0.7528, 0.8097, 0.6763], ["O", 0.4135, 0.8033, 0.674], ["O", 0.0681, 0.2724, 0.9637], ["O", 0.1834, 0.769, 0.6831], ["O", 0.2028, 0.0864, 0.9145], ["O", 0.5728, 0.23, 0.6587], ["O", 0.0846, 0.5352, 0.7568], ["O", 0.3217, 0.3147, 0.7226], ["B", 0.161, 0.0312, 0.8885], ["O", 0.8657, 0.7405, 0.8221], ["O", 0.9155, 0.9987, 0.7621], ["O", 0.4043, 0.1302, 0.7977], ["O", 0.8146, 0.7304, 0.7166], ["O", 0.9728, 0.6493, 0.7255], ["O", 0.3599, 0.2261, 0.6246], ["O", 0.7258, 0.4132, 0.8822], ["O", 0.3079, 0.6697, 0.9607], ["B", 0.5829, 0.0572, 0.6981], ["O", 0.4726, 0.5376, 0.6237], ["Ge", 0.1766, 0.4135, 0.8117], ["B", 0.4847, 0.7264, 0.8785], ["B", 0.2211, 0.1797, 0.7299], ["Ge", 0.6714, 0.1576, 0.6441], ["O", 0.1523, 0.5572, 0.8076], ["O", 0.0103, 0.6441, 0.7915], ["B", 0.1799, 0.6322, 0.9508], ["Ge", 0.321, 0.3481, 0.6872], ["O", 0.1346, 0.2774, 0.6245], ["O", 0.1089, 0.9993, 0.619], ["Ge", 0.4115, 0.8325, 0.6382], ["O", 0.3617, 0.4126, 0.9343], ["O", 0.4634, 0.7956, 0.8132], ["O", 0.5661, 0.7904, 0.629], ["O", 0.7899, 0.8454, 0.9182], ["B", 0.9431, 0.7548, 0.724], ["O", 0.919, 0.3071, 0.9309], ["B", 0.9421, 0.276, 0.7796], ["O", 0.3566, 0.4876, 0.8067], ["O", 0.8417, 0.6775, 0.9629], ["O", 0.3339, 0.6499, 0.6239]]}, "definitions": "The barrier for holes is the channel's valence edge less the insulator's, and that for electrons is the insulator's conduction edge less the channel's. By our own rule, the glass's valence edge passes over one filled level for every 20 anions, which in oxides usually puts it 0.2 to 0.7 eV under the highest, and with nitrogen can put it further. Its conduction edge passes over up to as many empty levels that are spread over fewer than ten atoms.", "run_times": ["r²SCAN and HSE06 on the channel's crystal (4 atoms): 11 s on 16 vCPUs (Intel Xeon).", "melt, quench and vibrations of the glass with PET-MAD, 6 runs (127 atoms): 1,217 to 2,558 s each on 4 vCPUs (AMD EPYC, Intel Xeon).", "r²SCAN relaxation of the glass in the DFT code, 6 runs (127 atoms): 387 to 857 s each on 16 vCPUs (Intel Xeon).", "levels of the glass in the DFT code, once with HSE06 and twice with dielectric-dependent PBE0, 6 runs (127 atoms): 443 to 646 s each on 16 vCPUs (Intel Xeon).", "melt and quench of the insulator on the channel with PET-MAD, 10 runs (304 atoms): 1,016 to 1,918 s each on 16 vCPUs (AMD EPYC).", "r²SCAN relaxation of the stack in the DFT code, 10 runs (394 atoms): 383 to 2,064 s each on 16 vCPUs (Intel Xeon)."]}